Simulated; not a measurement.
{"formula": "CsReF6", "space_group": "R-3", "property": "lattice thermal conductivity", "of": {"temperature_K": 300}, "method": {"name": "the phonons' Boltzmann equation with three-phonon, four-phonon and isotope scattering but none by spins, and wave-like tunnelling between branches, on forces from r²SCAN", "program": "The DFT code, phono3py 4.13 and FourPhonon 1.3, with our own scripts for the force constants", "known_error": "Our test against measurement left out runs that failed such a check."}, "notes": ["Wavevectors q are in the reciprocal axes of the conventional cell.", "The values leave out spin–orbit coupling.", "The remaining notes are on the crystal's structure and ground state.", "The magnetic orders were compared without spin–orbit coupling, which is strong on Re, and can change which is lowest.", "r²SCAN can choose the wrong magnetic order, or give one to a crystal that really has none."], "caution": "Some of these results are doubtful; see the notes after them.", "structure": {"cell": {"a": 7.857, "c": 8.057}, "sites": [["Cs", "3a", 0, 0, 0], ["Re", "3b", 0, 0, 0.5], ["F", "18f", 0.0501, 0.2146, 0.639]], "relaxed_in": "r²SCAN", "starting_structure": "a measured one from the Crystallography Open Database"}, "values": {"conductivity_W_per_m_K": null}, "ground_state": {"method": "r²SCAN", "program": "dft", "energy_above_hull_meV_per_atom": 0, "magnetic_order": "ferromagnetic", "kind_of_order_is_decided_in_this_method": false}, "notes_on_the_results": {"notes": ["Those differ slightly, which adds to the error of any difference between the runs, and can by itself fail a check.", "The conductivity isn't settled, since the fitted force constants miss the cubic forces by 36.5%, where the limit is 25%. That is a failure of the fit, which in a magnet or a metal can come of the electrons changing their state as the atoms move.", "Its phonons' widths are on average 31.9% of their frequencies, counting none as over 100%, where we trust this perturbation theory only up to 8%. Without four-phonon scattering, whose calculated rates are unsure once they are so high, the mean width would be 10.0%. The solution itself came to 0.44 W/(m K), as a mean over directions. That and the figures below may be far off, and count as no values. In our tests, crystals that were too anharmonic mostly came out at 0.4 to 0.9 times their measured conductivities, but CuI at 4 times. The force constants were fitted to the forces in 166 randomly displaced supercells, with Born charges found by perturbation theory with PBEsol+U, on the crystal as relaxed in that, with a U of 2.5 eV on Re.", "By direction, the solution came to 0.42 W/(m K) in the plane of a and b, and 0.47 along c.", "The forces are those of the ferromagnetic state that was calculated, at 0 K. Its spins then have less symmetry than the crystal, so the fit averages the force constants over their domains, and misses the harmonic forces by 4.1%. Heat that the spins carry is left out, and so is their scattering of phonons. That scattering would lower the lattice's part, above all where the spins are disordered. In our test at 300 K, MnF₂, MnO and MnTe, and NiO and Fe₂O₃ with a U, came out at 0.7 to 1.4 times their measured conductivities, but Cr₂O₃ at 3.4 times.", "The heat capacity is 1.98 MJ/(m³ K). In displacements as large as classical thermal motion's, the cubic forces are 24% of the harmonic ones. The strongest bonds set that figure, which says little of a loosely held atom. Over all the modes, most of which carry little heat, the phonons' widths are on average 31.9% of their frequencies, and would be 10.0% without four-phonon scattering. Four-phonon collisions make 36% of the scattering of those that carry the heat.", "Half of the heat is carried by phonons below 31 cm⁻¹, and nine tenths below 462, in a spectrum that reaches 652 and whose widest gap runs from 262 to 451. Half is carried by free paths of over 0.94 nm, in modes that hold 3.4% of the heat capacity. Half is carried by phonons that are faster than 1.4 km/s, and half by those that live longer than 0.66 ps. These medians follow whichever modes still carry the heat, so more scattering can raise them.", "By frequency, in steps of 100 cm⁻¹ from zero, the shares of the heat are 82, 2, 4, 0, 6 and 2%, with 4% above 600. By branch, counted from the lowest at each wavevector, the first 6 carry 26, 23, 24, 4, 2 and 1%, and the other 18 together 20%.", "These are the 8 modes with the largest shares of the heat on this mesh of 1,701 wavevectors, each with its number of equivalent wavevectors, its frequency, speed and lifetime, and their joint share: branch 3 at q = (1/9, 0, 0), ×6, 13 cm⁻¹, 2.3 km/s, 5.8 ps, 3.4%; branch 2 at q = (1/9, 0, 0), ×6, 9 cm⁻¹, 1.6 km/s, 9.6 ps, 2.6%; branch 3 at q = (1/9, 0, 1/7), ×6, 16 cm⁻¹, 2.0 km/s, 3.2 ps, 1.3%; branch 3 at q = (0, 1/9, 1/7), ×6, 17 cm⁻¹, 2.1 km/s, 2.7 ps, 1.2%; branch 3 at q = (1/9, 1/9, 0), ×6, 22 cm⁻¹, 2.3 km/s, 2.4 ps, 1.1%; branch 2 at q = (1/9, 0, 1/7), ×6, 13 cm⁻¹, 1.6 km/s, 3.5 ps, 1.0%; branch 1 at q = (0, 1/9, 1/7), ×6, 10 cm⁻¹, 1.4 km/s, 3.9 ps, 0.8%; branch 3 at q = (0, 0, 1/7), ×2, 14 cm⁻¹, 2.4 km/s, 3.1 ps, 0.8%. The modes nearest Γ also stand for the longer waves that the mesh misses, so their shares, and those of the lowest frequencies, depend on the mesh. The four-phonon rates are sampled at random, so the lifetime and share of a mode that is scattered mostly that way can be far off.", "It would be 40% higher without four-phonon scattering, the same with one isotope of each element, and the same by relaxation times, which treat every collision as resisting the flow. Tunnelling between modes gives 64% of it, or 0.28 W/(m K), which is left out of the shares of the heat above. Our own correction for the longest sound waves, which phono3py's mesh samples poorly, gives 2% of the conductivity. In grains of 100 nm, whose walls scatter every phonon, it is 0.43 W/(m K), or 98% as much. That includes 0.28 W/(m K) of tunnelling, which was calculated again with the walls' scattering added to the modes' widths. Of the heat in those grains, tunnelling aside, half is carried below 32 cm⁻¹ and nine tenths below 463, and the lowest three branches carry 72%. With tunnelling, the conductivity within such a grain is 0.41 W/(m K) along a, 0.41 along b and 0.47 along c. Tunnelling isn't calculated again for the mean values without four-phonon scattering and with one isotope of each element, but is held at 0.28 W/(m K).", "By the fitted force constants, the lowest optical mode at Γ is 66 cm⁻¹, moving the atoms mostly perpendicular to c, with 69% of its kinetic energy on Cs, 18% on Re and 13% on F; and the lowest mode of the waves that double the cell, at q = (0, 1/2, 1), is 21 cm⁻¹, moving the atoms mostly along c, with 42% of its kinetic energy on Re, 34% on Cs and 24% on F. Under 40 cm⁻¹ the fit can be off by tens of cm⁻¹, and can hide a weak instability. A mode can be low because its atoms are heavy, so these shares needn't show which atom is held most loosely.", "At 300 K its phonons are strongly damped. Heat then also shifts their frequencies, which is left out, and can change the value by a third or more.", "A separate calculation of its harmonic spectrum, by frozen waves, found no imaginary mode at its own wavevectors.", "The remaining notes are on the crystal's structure and ground state.", "The magnetic order is undecided, since the lowest states are too close to rank with confidence.", "A distortion to a lower symmetry strains the crystal by up to 2.9% and shifts atoms by up to 0.09 Å, which is averaged out in the structure that is given.", "Without a U, the gap in r²SCAN of a compound with moments on an open d shell can be several times too narrow."]}, "run_times": {"this_property": ["Drawing of randomly displaced supercells: 1 s on 4 vCPUs (Intel Xeon).", "r²SCAN single point, 173 runs (spin-polarised): from 25 s (24 atoms, 50 k-points) to 4.3 min (40 atoms, 60 k-points) on 16 vCPUs (AMD EPYC), summing to 3.4 h.", "r²SCAN single point (40 atoms, 36 k-points, spin-polarised): 5.2 min on 16 vCPUs (AMD EPYC).", "PBEsol+U single point, 4 runs (8 atoms, spin-polarised): from 7 s (36 k-points, light settings) to 12 s (72 k-points) on 4 vCPUs (AMD EPYC), summing to 39 s.", "PBEsol+U single point (8 atoms, 288 k-points, spin-polarised): 16 s on 16 vCPUs (AMD EPYC).", "PBEsol+U search for the lowest filling of the orbitals, 2 runs (8 atoms, spin-polarised, light settings): 7 s (16 k-points) and 42 s (3×3×3 k-mesh) on 4 vCPUs (AMD EPYC).", "PBEsol+U relaxation, 2 runs (8 atoms, spin-polarised): 14 s (288 k-points, 2 steps) and 42 s (144 k-points, 19 steps) on 16 vCPUs (AMD EPYC).", "PBEsol+U single point with band energies, 2 runs (8 atoms, 288 k-points, spin-polarised): 11 s (bands at 22 k-points) and 18 s (bands at 454 k-points) on 16 vCPUs (AMD EPYC).", "PBEsol+U DFPT permittivity and Born charges with their ground state (8 atoms, 168 k-points, further k-points of its own for the field's response, spin-polarised): 44 s on 16 vCPUs (AMD EPYC).", "phono3py and FourPhonon, phonon Boltzmann transport with three-phonon scattering and randomly sampled four-phonon processes, after a fit of force constants to given forces (8 atoms, 1,701 three-phonon q-points): 5.9 min on 16 vCPUs (AMD EPYC).", "Together these used 58 vCPU-hours."]}}